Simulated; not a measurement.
{"formula": "BaSm2PtO5", "space_group": "P4/mbm", "property": "lattice thermal conductivity", "of": {"temperature_K": 600}, "method": {"name": "the phonons' Boltzmann equation with three-phonon, four-phonon and isotope scattering, and wave-like tunnelling between branches, on forces from r²SCAN", "program": "Our DFT code, phono3py 4.13 and FourPhonon 1.3, with our own scripts for the force constants", "known_error": "In our test of r²SCAN near 300 K on 7 crystals with such strongly damped phonons, it was typically a factor of 1.4 from the measured value, and mostly too low."}, "notes": ["The conductivity is a mean over directions, for the perfect lattice as it is at 0 K, whether or not that survives to this temperature.", "The force constants were fitted to the forces in 66 randomly displaced supercells, with Born charges found by perturbation theory in our DFT code with r²SCAN.", "The strongest bonds set the cubic forces' share, which says little of a loosely held atom.", "The carriers' medians are weighted by the heat that each mode carries, and that of the free path needn't be the product of the other two. These medians follow whichever modes still carry the heat, so more scattering can raise them.", "Branches are counted from the lowest at each wavevector.", "The phonons' mesh has 441 wavevectors, and a listed mode's share of the heat is that of all its equivalent wavevectors together. The modes nearest Γ also stand for the longer waves that the mesh misses, so their shares, and those of the lowest frequencies, depend on the mesh. The four-phonon rates are sampled at random, so the lifetime and share of a mode that is scattered mostly that way can be far off.", "Tunnelling between branches is in the conductivity, and is left out of the shares of the heat and of the medians.", "The 4f levels of Sm, which scatter phonons and hold heat in a real crystal, are left out.", "Wavevectors q are in the reciprocal axes of the conventional cell.", "Our tests of these vibrations against measurement had no crystal with a partly filled 4f shell in the core.", "The values leave out spin–orbit coupling.", "The remaining notes are on the crystal's structure and ground state.", "Sm is calculated as trivalent, with its 4f electrons held in the core, so their moment and levels are left out. Its PAW file is pslibrary's, regenerated with an added f projector that was set by agreement with VASP.", "Sm's empty 4f level may really lie below the conduction band, and narrow the gap.", "The gap in r²SCAN is usually too narrow, unless a real 4f level lies inside it.", "With spin–orbit coupling a gap in r²SCAN is usually too narrow, so it needn't be nearer the real one than the gap without.", "The ground state's values with spin–orbit coupling are our DFT code's without it, plus the changes that VASP finds in r²SCAN, since our DFT code can't add it with our PAW files that hold 4f electrons in the core."], "caution": "Some of these results are doubtful; see the notes after them.", "values": {"conductivity_W_per_m_K": 1.8, "conductivity_by_axis_W_per_m_K": {"a": 1.7, "b": 1.7, "c": 2.2}, "isotopically_pure_conductivity_W_per_m_K": 1.8, "conductivity_in_100_nm_grains_W_per_m_K": 1.7, "conductivity_by_axis_within_one_100_nm_grain_W_per_m_K": {"a": 1.6, "b": 1.6, "c": 2.0}, "frequency_below_which_heat_is_carried_in_100_nm_grains_cm-1": {"50%": 75, "90%": 408}, "percent_of_heat_by_the_lowest_three_branches_in_100_nm_grains": 50, "lattice_thermal_diffusivity_mm2_per_s": 0.69, "isochoric_heat_capacity_MJ_per_m3_K": 2.68, "heat_carriers": {"median_free_path_nm": 4.0, "median_speed_km_per_s": 2.4, "median_lifetime_ps": 2.0, "percent_of_heat_capacity_that_carries_half_the_heat": 1.7}, "frequency_below_which_heat_is_carried_cm-1": {"50%": 63, "90%": 383}, "percent_of_heat_by_frequency_cm-1": {"0 to 100": 62, "100 to 200": 17, "200 to 300": 7, "300 to 400": 5, "400 to 500": 1, "500 to 600": 1, "600 to 700": 7}, "percent_of_heat_by_branch": {"1": 15, "2": 21, "3": 20, "4": 2, "5": 1, "6": 1, "7 to 54": 41}, "modes_that_carry_the_most_heat": [{"branch": 3, "at": "q = (0, 0, 1/9)", "equivalent_wavevectors": 2, "frequency_cm-1": 34, "speed_km_per_s": 5.3, "lifetime_ps": 16, "percent_of_heat": 4.2}, {"branch": 3, "at": "q = (1/7, 0, 0)", "equivalent_wavevectors": 4, "frequency_cm-1": 34, "speed_km_per_s": 4.7, "lifetime_ps": 8.0, "percent_of_heat": 3.9}, {"branch": 3, "at": "q = (1/7, 0, 1/9)", "equivalent_wavevectors": 8, "frequency_cm-1": 45, "speed_km_per_s": 4.6, "lifetime_ps": 5.0, "percent_of_heat": 3.7}, {"branch": 2, "at": "q = (1/7, 0, 0)", "equivalent_wavevectors": 4, "frequency_cm-1": 21, "speed_km_per_s": 2.9, "lifetime_ps": 19, "percent_of_heat": 3.5}, {"branch": 2, "at": "q = (1/7, 0, 1/9)", "equivalent_wavevectors": 8, "frequency_cm-1": 27, "speed_km_per_s": 2.8, "lifetime_ps": 12, "percent_of_heat": 3.3}, {"branch": 3, "at": "q = (1/7, 1/7, 1/9)", "equivalent_wavevectors": 8, "frequency_cm-1": 57, "speed_km_per_s": 4.2, "lifetime_ps": 3.5, "percent_of_heat": 2.1}, {"branch": 1, "at": "q = (1/7, 0, 1/9)", "equivalent_wavevectors": 8, "frequency_cm-1": 25, "speed_km_per_s": 2.6, "lifetime_ps": 8.3, "percent_of_heat": 2.0}, {"branch": 3, "at": "q = (1/7, 1/7, 0)", "equivalent_wavevectors": 4, "frequency_cm-1": 50, "speed_km_per_s": 4.5, "lifetime_ps": 5.1, "percent_of_heat": 1.9}], "heat_capacity_weighted_anharmonic_linewidth_percent_of_frequency": 6.7, "cubic_forces_at_classical_thermal_displacements_percent_of_harmonic": 22, "four_phonon_percent_of_heat_carrying_phonons_scattering": 18, "tunnelling_percent_of_conductivity": 32}, "structure": {"cell": {"a": 6.683, "c": 5.915}, "sites": [["Ba", "2a", 0, 0, 0], ["Sm", "4h", 0.1734, 0.6734, 0.5], ["Pt", "2d", 0, 0.5, 0], ["O", "2b", 0, 0, 0.5], ["O", "8k", 0.3603, 0.8603, 0.256]], "relaxed_in": "r²SCAN", "starting_structure": "a measured one from the Crystallography Open Database"}, "ground_state": {"method": "r²SCAN", "program": "our DFT code", "energy_above_hull_meV_per_atom": 0, "magnetic_order_without_4f_moments": "none"}, "notes_on_the_results": {"notes": ["The conductivity would be 17% higher without four-phonon scattering, and unchanged in the relaxation-time approximation.", "Our own correction for the longest sound waves, which phono3py's mesh samples poorly, gives 8% of the conductivity.", "The grains' walls are taken to scatter every phonon. The conductivity in grains includes 0.58 W/(m K) of tunnelling, which was calculated again with the walls' scattering added to the modes' widths. The values by axis within one grain include tunnelling.", "Tunnelling isn't calculated again for the mean values without four-phonon scattering and with one isotope of each element, but is held at 0.58 W/(m K).", "By the fitted force constants, the lowest optical mode at Γ is 80 cm⁻¹, moving the atoms mostly perpendicular to c, with 100% of its kinetic energy on Sm; and the lowest mode of the waves that double the cell, at X, is 58 cm⁻¹, moving the atoms mostly along c, with 44% of its kinetic energy on Ba, 35% on Sm and 14% on Pt. A mode can be low because its atoms are heavy, so these shares needn't show which atom is held most loosely.", "At 600 K its phonons are strongly damped. Heat then also shifts their frequencies, which is left out, and can change the value by a third or more.", "A separate calculation of its harmonic spectrum, by frozen waves, found no imaginary mode at its own wavevectors.", "The remaining notes are on the crystal's structure and ground state.", "The ground state's band edges weren't searched for again with spin–orbit coupling, so its gap with that may be too wide."]}, "run_times": {"this_property": ["Drawing of randomly displaced supercells: 2 s on 4 vCPUs (AMD EPYC).", "Our DFT code, r²SCAN single point, 64 runs: from 9 s (72 atoms, 4 k-points) to 31 s (90 atoms, 2×2×2 k-mesh) on 16 vCPUs (AMD EPYC), summing to 16 min.", "Our DFT code, r²SCAN single point, 6 runs (54 atoms, 4 k-points): 18 to 21 s each on 4 vCPUs (AMD EPYC), summing to 2.0 min.", "Our DFT code, r²SCAN DFPT permittivity and Born charges with their ground state (18 atoms, 36 k-points, 128-point k-mesh for the field's response in a reduced basis): 2.0 min on 16 vCPUs (AMD EPYC).", "phono3py and FourPhonon, phonon Boltzmann transport with three-phonon scattering and randomly sampled four-phonon processes, after a fit of force constants to given forces (18 atoms, 441 three-phonon q-points): 3.0 min on 16 vCPUs (AMD EPYC).", "Together these used 5.9 vCPU-hours."]}}